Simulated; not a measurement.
{"formula": "K2MgRuH6", "space_group": "P-3m1", "property": "lattice thermal conductivity", "of": {"temperature_K": 300}, "method": {"name": "the phonons' Boltzmann equation with three-phonon, four-phonon and isotope scattering, and wave-like tunnelling between branches, on forces from r²SCAN", "program": "The DFT code, and phono3py 4.13, with our own scripts for the force constants, the four-phonon rates and the isotopes' scattering", "known_error": "In our test of r²SCAN near 300 K on 44 crystals that are bonded in three dimensions, it lay typically 13% above single crystals' measured values and 50% above polycrystals', and one in ten was off by a factor of 2. None of those was a metal or a magnet, or held hydrogen. Our first tests had four-phonon rates from the quartic constants alone. With this record's method, on r²SCAN's or r²SCAN+rVV10's forces from the DFT code, 68 crystals' conductivities near 300 K lay a median of 12% above their measured values, and missed them by a factor of 1.3 on average. Most of those have no molecular ion."}, "notes": ["The crystal is taken as perfectly ordered, and any mixing of its elements on one kind of site, as in a solid solution, would usually lower the conductivity, and greatly if their masses differ widely.", "The conductivity is a mean over directions, for the perfect lattice as it is at 0 K, whether or not that survives to this temperature.", "The force constants were fitted to the forces in 96 randomly displaced supercells, with Born charges found by perturbation theory with r²SCAN.", "The strongest bonds set the cubic forces' share, which says little of a loosely held atom.", "The carriers' medians are weighted by the heat that each mode carries, and that of the free path needn't be the product of the other two. These medians follow whichever modes still carry the heat, so more scattering can raise them.", "The carriers' speed along a direction is only its part that way, and the figures that name no direction are of the mean.", "Branches are counted from the lowest at each wavevector.", "The phonons' mesh has 891 wavevectors, and a listed mode's share of the heat is that of all its equivalent wavevectors together. The modes nearest Γ also stand for the longer waves that the mesh misses, so their shares, and those of the lowest frequencies, depend on the mesh. The four-phonon rates are sampled at random, so the lifetime and share of a mode that is scattered mostly that way can be far off.", "Tunnelling between branches is in the conductivity, and is left out of the shares of the heat and of the medians.", "The grains' walls are taken to scatter every phonon. The values by axis within one grain include tunnelling.", "Hydrogen's zero-point motion is large, and its effect on the force constants is left out. In our test, r²SCAN gave LiH 1.5 times its measured conductivity, and NaH 3 times a pressed pellet's.", "Wavevectors q are in the reciprocal axes of the conventional cell.", "The remaining notes are on the crystal's structure and ground state.", "The gap in r²SCAN is typically 20 to 30% too narrow, by our tests."], "values": {"conductivity_W_per_m_K": 6.5, "conductivity_by_axis_W_per_m_K": {"a": 3.0, "b": 3.0, "c": 14}, "isotopically_pure_conductivity_W_per_m_K": 7.0, "conductivity_in_100_nm_grains_W_per_m_K": 4.9, "conductivity_by_axis_within_one_100_nm_grain_W_per_m_K": {"a": 2.3, "b": 2.3, "c": 9.9}, "frequency_below_which_heat_is_carried_in_100_nm_grains_cm-1": {"50%": 83, "90%": 201}, "percent_of_heat_by_the_lowest_three_branches_in_100_nm_grains": 50, "lattice_thermal_diffusivity_mm2_per_s": 4.3, "isochoric_heat_capacity_MJ_per_m3_K": 1.51, "heat_carriers": {"median_free_path_nm": 24, "median_speed_km_per_s": 4.6, "median_lifetime_ps": 6.0, "percent_of_heat_capacity_that_carries_half_the_heat": 3.0}, "heat_carriers_along_the_best_direction": {"median_speed_km_per_s": 4.8, "median_lifetime_ps": 5.0, "percent_of_heat_capacity_that_carries_half_the_heat": 1.6}, "heat_carriers_along_the_worst_direction": {"median_speed_km_per_s": 1.6, "median_lifetime_ps": 8.0, "percent_of_heat_capacity_that_carries_half_the_heat": 1.5}, "frequency_below_which_heat_is_carried_cm-1": {"50%": 69, "90%": 177}, "percent_of_heat_by_frequency_cm-1": {"0 to 50": 29, "50 to 75": 25, "75 to 100": 7, "100 to 125": 4, "125 to 150": 12, "150 to 175": 10, "175 to 200": 3, "200 to 225": 6, "over 225": 3}, "percent_of_heat_by_branch": {"1": 16, "2": 26, "3": 15, "4": 4, "5": 4, "6": 1, "7 to 30": 34}, "modes_that_carry_the_most_heat": [{"branch": 3, "at": "q = (0, 1/9, 1/11)", "equivalent_wavevectors": 6, "frequency_cm-1": 44, "speed_km_per_s": 5.6, "lifetime_ps": 22, "percent_of_heat": 3.1}, {"branch": 3, "at": "q = (1/9, 0, 1/11)", "equivalent_wavevectors": 6, "frequency_cm-1": 43, "speed_km_per_s": 5.6, "lifetime_ps": 22, "percent_of_heat": 3.0}, {"branch": 2, "at": "q = (1/9, 1/9, 1/11)", "equivalent_wavevectors": 12, "frequency_cm-1": 47, "speed_km_per_s": 4.6, "lifetime_ps": 18, "percent_of_heat": 2.9}, {"branch": 2, "at": "q = (1/9, 2/9, 1/11)", "equivalent_wavevectors": 12, "frequency_cm-1": 53, "speed_km_per_s": 4.7, "lifetime_ps": 14, "percent_of_heat": 2.0}, {"branch": 2, "at": "q = (2/9, 1/9, 1/11)", "equivalent_wavevectors": 12, "frequency_cm-1": 53, "speed_km_per_s": 4.7, "lifetime_ps": 13, "percent_of_heat": 1.9}, {"branch": 3, "at": "q = (0, 0, 1/11)", "equivalent_wavevectors": 2, "frequency_cm-1": 42, "speed_km_per_s": 6.1, "lifetime_ps": 31, "percent_of_heat": 1.8}, {"branch": 3, "at": "q = (1/9, 0, 0)", "equivalent_wavevectors": 6, "frequency_cm-1": 30, "speed_km_per_s": 4.0, "lifetime_ps": 20, "percent_of_heat": 1.7}, {"branch": 2, "at": "q = (2/9, 0, 1/11)", "equivalent_wavevectors": 6, "frequency_cm-1": 48, "speed_km_per_s": 4.8, "lifetime_ps": 17, "percent_of_heat": 1.4}], "heat_capacity_weighted_anharmonic_linewidth_percent_of_frequency": 2.0, "cubic_forces_at_classical_thermal_displacements_percent_of_harmonic": 20, "four_phonon_percent_of_heat_carrying_phonons_scattering": 16, "tunnelling_percent_of_conductivity": 2}, "structure": {"cell": {"a": 5.884, "c": 4.953}, "sites": [["K", "2d", "1/3", "2/3", 0.3151], ["Mg", "1a", 0, 0, 0], ["Ru", "1b", 0, 0, 0.5], ["H", "6i", 0.1385, 0.8615, 0.7014]], "relaxed_in": "r²SCAN", "starting_structure": "a calculated one from the Alexandria database"}, "ground_state": {"method": "r²SCAN", "program": "dft", "energy_above_hull_meV_per_atom": 0, "magnetic_order": "none"}, "notes_on_the_results": {"notes": ["The isotopes' scattering is by Tamura's formula, with each atom's density of modes from our own sum over 33,333 wavevectors, in place of phono3py's widths.", "The four-phonon rates are our own sum of the golden rule. Beside the quartic constants, their amplitude has the cubic ones in second order, which cancel much of the quartic term where stiff bonds swing.", "Resonances, which the three-phonon rates already count, are subtracted from the four-phonon ones, and a rate that then falls below zero is set to zero.", "The mean conductivity may not be converged, since in the relaxation-time approximation it changes by 11% between a coarser mesh of phonons and this one.", "The conductivity would be 23% higher without four-phonon scattering, and 3% lower in the relaxation-time approximation.", "Our own correction for the longest sound waves, which phono3py's mesh samples poorly, gives 6% of the conductivity.", "By the fitted force constants, the lowest optical mode at Γ is 92 cm⁻¹, moving the atoms mostly along c, with 100% of its kinetic energy on K; and the lowest mode of the waves that double the cell, at M, is 40 cm⁻¹, moving the atoms mostly along c, with 67% of its kinetic energy on Ru, 15% on Mg and 14% on K. Under 40 cm⁻¹ the fit can be off by tens of cm⁻¹, and can hide a weak instability. A mode can be low because its atoms are heavy, so these shares needn't show which atom is held most loosely.", "A separate calculation of its harmonic spectrum, by frozen waves, found no imaginary mode at its own wavevectors."]}, "run_times": {"this_property": ["Drawing of randomly displaced supercells: 1 s on 4 vCPUs (Intel Xeon).", "r²SCAN single point, 84 runs: from 4 s (40 atoms, 12 k-points) to 24 s (50 atoms, 12 k-points) on 16 vCPUs, summing to 13 min.", "r²SCAN single point, 16 runs (30 atoms): from 6 s (12 k-points) to 9 s (18 k-points) on 4 vCPUs (AMD EPYC), summing to 2.1 min.", "r²SCAN DFPT permittivity and Born charges with their ground state (10 atoms, 150 k-points, further k-points of its own for the field's response): 11 s on 16 vCPUs (Intel Xeon).", "phono3py and our own script, phonon Boltzmann transport with three-phonon scattering and randomly sampled four-phonon processes, after a fit of force constants to given forces (10 atoms, 891 three-phonon q-points): 25 min on 16 vCPUs (AMD EPYC).", "Together these used 10 vCPU-hours."]}}